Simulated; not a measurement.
{"material": "amorphous SiO₂/largely crystalline HfO₂ with an oxide layer of 50% Ge and 50% Tl", "family": "dipole layers between amorphous silica and largely crystalline hafnia", "design": {"dopant": "Tl", "codopant": "Ge", "share": 50}, "added_cations_1e14_per_cm2": {"Ge": 3.63, "Tl": 3.63}, "method": "Learned potentials made this structure. NEP89 quenched the two films, and PET-MAD relaxed them, and then, with every mass set to 25 u, melted the middle of the stack at 5000 K, held it at 3200 K for 4.5 ps, cooled it to 1400 K in 9 ps and then to 100 K, and relaxed it. r²SCAN at 500 eV (PAW, Γ point, dipole correction) then relaxed it for up to 12 steps, towards 0.12 eV/Å. Atoms tagged 0 stayed where the potentials put them, and those tagged 2 moved as one body. The undoped stacks' and crystalline oxides' values were calculated beforehand in the DFT code, with the same PAW files. A threshold shift is the vacuum step of a blank, which is the same stack with a layer of HfO₂, less this stack's.", "check_against_measurements": "This method missed its check: for six elements, differences between mean shifts were 0.32 V off, where 0.25 was allowed and predicting no change gives 0.44. That supports a large change's direction, and not its size. The other quantities are unchecked. No measured shift was compared for Ge. No measured shift was compared for Tl.", "limits": "There is no silicon channel, gate metal or fixed charge, and the layer was put at the interface by hand. The potentials have no explicit long-range electrostatics. PET-MAD's energies favour large dipoles more than r²SCAN's do, so it probably exaggerates differences between layers. The slab's free faces can set its gap. The melt's height is fixed by an assumed volume for each oxide, which the added thickness mostly repeats.", "note": "This is one small glass. Its step scatters from glass to glass by 0.6 to 1.2 V, depending on the layer, so only the mean of many is a prediction. A state's shares are as the DFT code divides it among the atoms, and another division would give other shares.", "zero_of_the_shifts": "The blank only adds HfO₂ to HfO₂, which should shift nothing, yet its vacuum step lies 0.26 ± 0.05 V from that of the stack with no layer, for an unknown cause. So the zero of these shifts is unsure by about that much, and those from the blank were mostly more negative than the measured ones.", "threshold_shift_of_all_cells_V": {"mean": -0.809, "standard_error": 0.084, "cells": 128, "mean_from_the_stack_with_no_layer": -0.544}, "r2SCAN": {"vacuum_step_hafnia_less_silica_eV": -0.5, "slab_gap_eV": 3.495, "highest_filled_state_shares": {"O": 0.67, "Si": 0.0, "Hf": 0.05, "Tl": 0.28, "Ge": 0.0}, "lowest_empty_state_shares": {"O": 0.42, "Si": 0.0, "Hf": 0.24, "Tl": 0.33, "Ge": 0.01}, "threshold_shift_V": -0.516, "largest_force_left_eV_per_angstrom": 0.105, "dopants": {"Ge": {"effective_coordination_number": 4.22, "oxygen_bond_angstrom": 1.774, "share_of_its_oxygens_on_Si": 0.27, "share_of_its_oxygens_on_Hf": 0.6}, "Tl": {"effective_coordination_number": 4.31, "oxygen_bond_angstrom": 2.734, "share_of_its_oxygens_on_Si": 0.26, "share_of_its_oxygens_on_Hf": 0.84}}, "Si_O_Si_bridges": 43, "oxygens_on_one_Si": 10, "O_O_bonds": 0}, "structure_from_the_learned_potentials": {"cell_angstrom": [10.5, 10.5, 29.0], "elements": "O Si O O O Si Si Si Si O O Si O O O O Si O O O O O O Si O Si O O O O O Si O O O O Si O O Si O O Si O Si Si O O O Si Si Si Si O Si Si O Si O O O Si Si O O O O O O O O O O Hf O O O Hf Hf Hf O O O Hf O O O O Hf Hf Hf Hf O Hf Hf O O O O O Hf Hf O O O Hf Hf Hf O O O O O O O Hf O O O O O O O Hf O O Hf Hf Hf O O Hf O O O O Hf O O O O O O Hf Tl Ge Tl O O Ge Ge Tl O O Tl O O O Ge O O O", "tags": "100111011111110000011000110101110111101010111000010100011101000001110001222211122121211111112122112221212221222211121112211212122111221122112212111111111111111111", "positions_angstrom": [[3.676, 1.579, 11.673], [4.524, 10.298, 5.726], [1.972, 4.996, 6.272], [3.314, 0.163, 9.567], [2.229, 2.704, 9.801], [4.455, 2.962, 12.1], [3.104, 3.962, 6.842], [9.993, 7.754, 12.961], [6.097, 9.088, 10.751], [1.055, 8.557, 10.078], [8.594, 6.872, 12.535], [1.132, 9.53, 11.385], [2.029, 5.29, 10.59], [7.421, 2.612, 9.908], [4.598, 0.019, 7.364], [3.506, 0.895, 5.063], [0.924, 6.164, 6.737], [7.426, 4.479, 6.119], [9.435, 8.549, 8.436], [1.233, 4.451, 12.939], [6.461, 0.164, 10.692], [1.912, 10.171, 6.667], [0.801, 6.593, 8.306], [9.848, 1.529, 6.07], [10.274, 9.187, 12.222], [8.144, 6.676, 10.942], [3.828, 8.836, 5.502], [8.249, 1.385, 12.064], [4.62, 3.964, 6.175], [0.799, 6.884, 12.56], [3.789, 8.208, 14.452], [0.006, 7.626, 9.247], [3.237, 8.404, 8.02], [6.042, 2.79, 12.349], [3.763, 3.514, 13.428], [5.255, 8.759, 12.087], [2.603, 1.285, 10.484], [7.57, 10.186, 7.319], [10.118, 5.247, 15.371], [2.565, 8.672, 6.546], [1.206, 0.605, 10.985], [9.697, 3.078, 6.477], [7.375, 2.289, 13.12], [7.309, 8.026, 10.658], [5.926, 0.29, 14.988], [2.15, 1.126, 5.946], [9.974, 0.565, 7.383], [9.91, 5.659, 6.353], [6.497, 2.114, 6.706], [2.97, 4.169, 9.85], [7.138, 0.727, 6.136], [7.744, 1.152, 10.546], [8.919, 4.444, 6.825], [8.658, 4.427, 8.443], [4.135, 9.626, 8.649], [7.353, 4.142, 9.358], [5.257, 8.811, 9.423], [1.877, 5.722, 12.161], [6.092, 4.233, 8.321], [2.475, 9.321, 12.288], [2.488, 2.455, 6.842], [8.942, 10.105, 8.201], [6.124, 3.7, 6.778], [1.508, 7.546, 6.063], [8.492, 1.073, 5.291], [7.372, 5.299, 10.536], [8.794, 0.316, 9.653], [9.58, 6.722, 10.219], [3.309, 4.565, 8.307], [6.03, 0.002, 5.19], [0.724, 1.404, 5.213], [4.284, 3.952, 10.8], [3.594, 2.607, 22.119], [5.344, 3.724, 22.401], [0.098, 5.134, 21.919], [5.338, 5.094, 23.87], [3.978, 6.746, 18.35], [7.023, 0.214, 19.747], [6.962, 4.897, 19.724], [7.097, 1.14, 23.51], [7.095, 10.384, 21.928], [8.844, 1.14, 20.125], [1.843, 10.344, 23.882], [2.833, 3.701, 15.14], [7.092, 7.858, 22.111], [5.129, 9.186, 20.208], [1.862, 9.277, 20.145], [1.797, 1.338, 20.262], [5.635, 7.684, 18.982], [3.388, 0.142, 19.871], [1.911, 2.73, 18.724], [5.3, 2.357, 17.74], [3.583, 5.134, 21.919], [10.282, 3.815, 14.091], [8.848, 3.722, 22.404], [8.841, 5.097, 23.871], [5.238, 1.16, 19.493], [1.365, 4.241, 17.3], [8.85, 10.345, 23.88], [5.345, 10.345, 23.884], [5.342, 8.975, 22.411], [3.83, 5.094, 19.759], [3.592, 10.383, 21.927], [9.527, 8.065, 14.451], [0.097, 2.607, 22.121], [3.588, 6.386, 23.504], [1.845, 3.725, 22.407], [0.079, 0.013, 19.77], [0.096, 10.385, 21.923], [0.091, 7.859, 22.114], [5.348, 2.287, 23.93], [1.837, 7.538, 23.934], [8.66, 3.801, 20.113], [5.315, 3.839, 20.382], [10.175, 9.559, 17.979], [3.596, 1.138, 23.51], [7.791, 7.498, 16.57], [0.015, 1.812, 18.433], [10.086, 6.455, 17.952], [1.847, 2.287, 23.937], [5.343, 7.535, 23.932], [5.409, 6.314, 20.343], [8.417, 3.421, 13.578], [7.09, 6.388, 23.5], [3.73, 3.591, 18.421], [7.087, 5.133, 21.915], [7.518, 7.632, 14.715], [8.843, 8.975, 22.407], [0.097, 1.136, 23.511], [9.021, 3.738, 17.448], [3.345, 5.637, 15.338], [8.792, 8.086, 18.243], [7.099, 2.608, 22.116], [8.838, 7.537, 23.931], [9.029, 9.027, 20.228], [2.003, 4.072, 20.228], [1.841, 8.975, 22.407], [3.59, 7.858, 22.12], [1.049, 2.639, 14.977], [5.954, 6.44, 14.144], [1.841, 5.095, 23.881], [8.846, 2.288, 23.937], [7.489, 6.733, 19.105], [0.091, 6.389, 23.504], [2.523, 0.274, 15.878], [10.245, 4.925, 17.107], [9.386, 0.554, 16.09], [7.428, 1.67, 18.215], [6.309, 4.084, 18.044], [8.888, 2.536, 18.833], [4.229, 6.513, 14.113], [1.023, 6.569, 20.009], [4.564, 0.262, 13.998], [6.925, 1.453, 14.42], [2.176, 7.435, 16.801], [3.015, 1.053, 18.083], [4.081, 2.669, 16.076], [7.038, 9.244, 18.411], [3.995, 9.344, 13.134], [6.712, 9.392, 14.701], [3.361, 6.204, 12.605], [5.564, 0.604, 16.499]]}, "structure_after_r2SCAN": {"cell_angstrom": [10.5, 10.5, 29.0], "elements": "O Si O O O Si Si Si Si O O Si O O O O Si O O O O O O Si O Si O O O O O Si O O O O Si O O Si O O Si O Si Si O O O Si Si Si Si O Si Si O Si O O O Si Si O O O O O O O O O O Hf O O O Hf Hf Hf O O O Hf O O O O Hf Hf Hf Hf O Hf Hf O O O O O Hf Hf O O O Hf Hf Hf O O O O O O O Hf O O O O O O O Hf O O Hf Hf Hf O O Hf O O O O Hf O O O O O O Hf Tl Ge Tl O O Ge Ge Tl O O Tl O O O Ge O O O", "tags": "100111011111110000011000110101110111101010111000010100011101000001110001222211122121211111112122112221212221222211121112211212122111221122112212111111111111111111", "positions_angstrom": [[3.686, 1.495, 11.723], [4.524, 10.298, 5.726], [1.972, 4.996, 6.272], [3.309, 0.115, 9.593], [2.271, 2.622, 9.808], [4.457, 2.864, 12.186], [3.104, 3.962, 6.842], [10.016, 7.601, 12.985], [6.096, 9.021, 10.744], [1.024, 8.53, 10.104], [8.583, 6.782, 12.516], [1.137, 9.434, 11.456], [2.04, 5.191, 10.601], [7.39, 2.568, 9.895], [4.598, 0.019, 7.364], [3.506, 0.895, 5.063], [0.924, 6.164, 6.737], [7.426, 4.479, 6.119], [9.435, 8.549, 8.436], [1.102, 4.29, 12.895], [6.468, 0.099, 10.778], [1.912, 10.171, 6.667], [0.801, 6.593, 8.306], [9.848, 1.529, 6.07], [10.291, 9.072, 12.317], [8.142, 6.628, 10.922], [3.828, 8.836, 5.502], [8.286, 1.364, 12.054], [4.62, 3.964, 6.175], [0.807, 6.759, 12.513], [3.79, 7.909, 14.481], [-0.007, 7.613, 9.252], [3.237, 8.404, 8.02], [6.048, 2.676, 12.432], [3.784, 3.331, 13.563], [5.219, 8.556, 12.012], [2.611, 1.216, 10.544], [7.57, 10.186, 7.319], [10.194, 4.694, 15.602], [2.565, 8.672, 6.546], [1.235, 0.519, 11.081], [9.697, 3.078, 6.477], [7.371, 2.12, 13.193], [7.326, 7.983, 10.629], [5.979, -0.065, 14.953], [2.15, 1.126, 5.946], [9.974, 0.565, 7.383], [9.91, 5.659, 6.353], [6.497, 2.114, 6.706], [3.004, 4.094, 9.864], [7.138, 0.727, 6.136], [7.726, 1.116, 10.564], [8.919, 4.444, 6.825], [8.658, 4.427, 8.443], [4.135, 9.626, 8.649], [7.352, 4.103, 9.356], [5.307, 8.83, 9.366], [1.841, 5.541, 12.187], [6.092, 4.233, 8.321], [2.484, 9.151, 12.32], [2.488, 2.455, 6.842], [8.942, 10.105, 8.201], [6.124, 3.7, 6.778], [1.508, 7.546, 6.063], [8.492, 1.073, 5.291], [7.371, 5.245, 10.541], [8.774, 0.298, 9.652], [9.571, 6.683, 10.195], [3.309, 4.565, 8.307], [6.03, 0.002, 5.19], [0.724, 1.404, 5.213], [4.286, 3.862, 10.871], [3.508, 1.795, 22.305], [5.259, 2.911, 22.586], [0.012, 4.322, 22.104], [5.252, 4.282, 24.055], [3.842, 5.965, 18.58], [6.958, -0.567, 19.942], [6.887, 4.131, 19.902], [7.011, 0.328, 23.696], [7.009, 9.572, 22.114], [8.781, 0.367, 20.316], [1.758, 9.532, 24.068], [2.88, 3.315, 15.331], [7.006, 7.046, 22.296], [5.039, 8.4, 20.414], [1.778, 8.487, 20.318], [1.737, 0.549, 20.425], [5.512, 6.894, 19.182], [3.316, -0.651, 20.048], [1.852, 1.94, 18.884], [5.255, 1.629, 17.922], [3.497, 4.322, 22.104], [10.323, 3.477, 14.124], [8.762, 2.91, 22.589], [8.755, 4.285, 24.056], [5.172, 0.369, 19.647], [1.331, 3.512, 17.49], [8.764, 9.533, 24.066], [5.259, 9.533, 24.069], [5.256, 8.163, 22.596], [3.742, 4.3, 19.961], [3.506, 9.571, 22.112], [9.591, 7.735, 14.512], [0.011, 1.795, 22.307], [3.502, 5.573, 23.69], [1.759, 2.913, 22.592], [0.0, -0.762, 19.959], [0.01, 9.573, 22.108], [0.005, 7.047, 22.3], [5.262, 1.475, 24.115], [1.751, 6.726, 24.119], [8.584, 3.032, 20.29], [5.251, 3.055, 20.557], [10.11, 8.798, 18.166], [3.51, 0.326, 23.696], [7.886, 7.063, 16.565], [-0.052, 1.043, 18.61], [10.008, 5.72, 18.176], [1.762, 1.475, 24.123], [5.257, 6.723, 24.118], [5.348, 5.525, 20.537], [8.387, 3.222, 13.762], [7.004, 5.576, 23.685], [3.664, 2.806, 18.624], [7.002, 4.321, 22.1], [7.553, 7.265, 14.728], [8.757, 8.163, 22.592], [0.011, 0.324, 23.696], [8.994, 3.0, 17.626], [3.338, 5.302, 15.482], [8.689, 7.35, 18.401], [7.013, 1.796, 22.302], [8.752, 6.725, 24.116], [8.917, 8.245, 20.396], [1.914, 3.264, 20.403], [1.755, 8.163, 22.593], [3.504, 7.046, 22.305], [1.157, 2.298, 14.888], [5.919, 6.137, 14.23], [1.756, 4.283, 24.066], [8.76, 1.476, 24.122], [7.349, 5.93, 19.108], [0.005, 5.577, 23.689], [2.512, -0.116, 15.87], [10.21, 4.199, 17.305], [9.389, -0.192, 16.26], [7.361, 0.914, 18.424], [6.245, 3.34, 18.213], [8.826, 1.777, 19.01], [4.184, 6.185, 14.233], [0.94, 5.762, 20.219], [4.6, -0.056, 14.008], [6.941, 1.119, 14.377], [2.018, 6.958, 17.111], [2.966, 0.255, 18.23], [3.979, 2.099, 16.227], [6.909, 8.469, 18.599], [4.0, 9.036, 13.157], [6.772, 9.035, 14.662], [3.318, 5.94, 12.714], [5.644, 0.15, 16.488]]}, "run_times": ["melt and quench of 2 cells with the learned potential PET-MAD, 64 runs (162 atoms): 2,270 to 5,699 s each on 4 vCPUs (AMD EPYC, Intel Xeon).", "r²SCAN relaxation, 128 runs (162 atoms): 89 to 699 s each on 16 vCPUs (AMD EPYC, Intel Xeon).", "HSE06 single point, 4 runs (162 atoms): 408 to 1,136 s each on 16 vCPUs (AMD EPYC, Intel Xeon)."]}